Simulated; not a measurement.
{"formula": "SrHg2O2Cl2", "space_group": "P2_1/c", "property": "point defect", "of": {"defect": "La on Sr's site"}, "method": {"name": "r²SCAN supercell at one k-point, searched from several starting structures in PBEsol, corrected for its size, and set against HSE06's band edges", "program": "VASP 6.6.1, with our DFT code for the band edges and the permittivity, and pydefect 0.10.1 for the correction"}, "notes": ["Charges from +1 to −1 were calculated, in a supercell of 56 atoms whose images lie 10.9 Å apart. There, at one mean-value k-point, away from Γ, VASP relaxed ten defect structures with PBEsol, and then, with r²SCAN, the best at each charge that the defect held. A relaxation stops, often at its first step in the second functional, once it is predicted to gain under 4 meV more in the first or 8 meV in the second, and that gain is counted. One that runs out of steps may have up to 50 meV left. The size correction (after Kumagai and Oba) uses a static permittivity of 9.7 to 10.9 by axis.", "The band edges are HSE06's, by our DFT code, 3.1 eV apart. Aligned by the mean electrostatic potential, HSE06's valence-band top lies 0.58 eV below r²SCAN's, and its conduction-band bottom 0.34 eV above r²SCAN's, whose gap is 2.16 eV with the supercell's settings. These values leave out spin–orbit coupling, which narrows the ground state's gap by 0.03 eV. Unless it is said below, a deep level stays put while those edges move, so its depth changes by that edge's shift.", "Only the nearest neighbours are listed, so longer bonds may be left out.", "The remaining notes are on the crystal's structure and ground state.", "The gap in r²SCAN is typically 20 to 30% too narrow, by our tests."], "caution": "Some of these results are doubtful; see the notes after them.", "structure": {"cell": {"a": 8.297, "b": 7.103, "c": 11.597, "beta": 122.32}, "sites": [["Sr", "4e", 0.1523, 0.1236, 0.3752], ["Hg", "4e", 0.233, 0.5629, 0.6051], ["Hg", "4e", 0.397, 0.6696, 0.3658], ["O", "4e", 0.1522, 0.6827, 0.7288], ["O", "4e", 0.3266, 0.0767, 0.9972], ["Cl", "4e", 0.0924, 0.1777, 0.6273], ["Cl", "4e", 0.4572, 0.6024, 0.1137]], "relaxed_in": "r²SCAN", "starting_structure": "a calculated one from the Materials Project"}, "values": {"stable_charges": null, "transition_levels": null, "formation_energy_with_fermi_level_at_valence_band_top_eV": null, "formation_energy_with_fermi_level_in_mid_gap_eV": null}, "ground_state": {"method": "r²SCAN", "program": "our DFT code", "energy_above_hull_meV_per_atom": 0, "magnetic_order": "none"}, "notes_on_the_results": {"notes": ["The defect's levels aren't settled, since at a charge of −1 the whole cell rearranged. Started from the same rearrangement, the perfect supercell gains nothing that matters in PBEsol, so the rearrangement is the defect's own, and reaches too far for this cell.", "The study goes on without counting those runs of the defect, so none of the numbers below is settled. That leaves no calculated state at a charge of −1, though one there may be stable. It may lie far lower, so any formation energy below may be far too high, and any charge beyond those that were calculated is a guess. As the Fermi level rises through the gap, the defect's charge goes from +1 to 0. (+1/0) lies 2.77 eV above the valence-band top and 0.31 eV below the conduction-band bottom: its electron traps itself on and around one Hg (one with 2 O neighbours). That comes from the closed shell's own orbital, counted from the band edge, which avoids the self-interaction that spreads such a carrier. This level moves with that edge, so HSE06's shift is no part of its depth. In our tests an electron that spreads this far over its neighbours came out up to 1 eV deeper than in HSE06, where that charge often wasn't stable.", "At a charge of +1, it has 3 O at 2.41 to 2.63 Å and 5 Cl at 2.92 to 3.17 Å, where Sr had 3 O at 2.54 to 2.76 Å and 5 Cl at 2.94 to 3.24 Å. At a charge of 0 the defect has the trapped electron. 40% of its orbital is on one Hg, with 36% in all on three O nearby. The Hg's 2 bonds to O, of 2.09 to 2.13 Å, lengthen by between 0.28 and 0.42 Å. The angle between those two bonds closes from 162° to 149°.", "Formation energy, not settled: 0.21 eV with the Fermi level in mid-gap (−1.33 eV at the valence-band top and 1.45 eV at the conduction-band bottom), with chemical potentials, counted from the elements at 0 K, of −8.16 eV for La and −5.72 eV for Sr, in equilibrium with elemental Hg, solid SrCl₂ from the Materials Project, solid HgCl from the Materials Project and solid LaOCl from the Materials Project. By these energies the crystal can't form from Cl₂ and O₂ at 1000 K and 1 bar (−1.20 eV for Cl and −1.10 eV for O), so the growth that needs the least of those gases is taken, whether or not it is the best. Where the energy is below zero, the defect would form until it had moved the Fermi level.", "At a charge of 0 the defect can capture a hole from the valence-band top, which frees 2.77 eV. Its luminescence isn't settled, since its levels aren't, so these numbers are only for information. The atoms then move, by 5.4 amu^½ Å in mass-weighted distance, and give 1.04 eV to phonons, so the emission peaks at 1.74 eV. Of that relaxation, 0.24 eV is the correction for the cell's size, mostly for the ions' polarisation beyond it. The motion and its forces are only those within the cell. By the forces that set off that motion, the phonons' mean energy is 33 meV, and so the Huang–Rhys factor is 31. That makes the band 0.44 eV wide at half its height in the cold, and 0.58 eV at 300 K. The two states' parabolas cross 0.73 eV up, which is the classical barrier to capture without light. Any error in HSE06's gap passes into these energies.", "At a charge of −1 at least one starting structure didn't settle, or rearranged the whole cell, and is left out. Where La has a partly filled d or f shell, its levels are less sure, since r²SCAN misplaces such a shell. At a charge of −1 the extra electrons spread widely from each of the search's usual starting structures that settled in PBEsol, whose conduction band lies too low. So four distorted starting structures were relaxed again at a k-point where that band lies 0.51 eV higher. The lowest structure that kept those electrons localised is the best at that charge back at the usual k-point, but its distortion reaches too far for this cell. A DX centre isn't ruled out.", "These further numbers aren't settled. A state at a charge of −1 isn't counted, since the whole cell rearranged. If it is counted, then by r²SCAN's own states, at +1 and −1, without the trapped one, (+1/−1) lies 0.40 eV below the conduction-band bottom."], "on_the_method": {"known_error": "Twenty donors' levels were 0.15 eV from measured ones on average, but the seven deeper than 0.1 eV were 0.4 off and the worst 1.4; formation energies were 0.5 eV off for Schottky and Frenkel pairs, nearly all in halides, and a like calculation of neutral oxygen vacancies was 0.8 eV off."}}, "run_times": {"this_property": ["Our DFT code, r²SCAN single point (28 atoms, 18 k-points): 21 s on 4 vCPUs (Intel Xeon).", "Our DFT code, HSE06 single point with band energies (28 atoms, 18 k-points, bands at 1 k-point): 3.6 min on 32 vCPUs (Intel Xeon).", "Our DFT code, r²SCAN single point with band energies (28 atoms, 36 k-points, bands at 4 k-points): 13 s on 16 vCPUs (AMD EPYC).", "Our DFT code, r²SCAN DFPT Γ-point phonons, permittivity and Born charges with their ground state (28 atoms, 36 k-points, further k-points of its own for the field's response): 4.4 min on 16 vCPUs (Intel Xeon).", "pydefect, finite-size charge corrections, 14 runs: 2 to 3 s each on 4 vCPUs (AMD EPYC), summing to 30 s.", "Its runs, timed or not, include those on the perfect crystal, and any on an element, but not those behind its hull of competing phases."]}}